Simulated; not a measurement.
{"formula": "PuO2(NO3)", "space_group": "Imm2", "property": "relaxed structure and formation energy", "method": {"name": "r²SCAN+rVV10", "program": "dft", "known_error": "On compounds of Pa to Cm in our tests, with or without rVV10, it missed over 50 measured formation enthalpies by 0.07 to 0.08 eV per atom and 147 volumes by 2.2% on average."}, "notes": ["A learned potential took the relaxation's first steps, and DFT finished it. No distortion of lower symmetry was looked for, except any that an order of spins or orbitals brings, so the crystal may be unstable against one.", "The values with spin–orbit coupling rest on a further run, with no atom moved and the spins started along c. All the others leave it out. With Pa to Cm we haven't tested the coupling's effect on the formation energy against measurement, and it can differ much between functionals and between programs.", "The hull is built from a list of measured and predicted phases of these elements, in the same method. Most of those were relaxed by a learned potential and then loosely by DFT, which in a few left the potential's cell as it was.", "In our tests the cohesive energies of Th to Cm missed by up to 1 eV per atom.", "The density takes Pu's mass number as 244.", "A label such as O1 counts that element's sites, in the structure's order.", "The formation energy is relative to distorted δ-Pu (not its usual form, antiferromagnetic in r²SCAN+rVV10, unlike the real metal), N₂ molecules and O₂ molecules.", "Our list of phases has no other structure of this formula, so none was compared.", "A partly filled 5f shell has several states in r²SCAN, and a calculation can end in one that is up to 0.1 eV per atom above the lowest, with another gap and another ranking of the magnetic orders.", "The moments on plutonium are the spins alone, without the orbital moment, which opposes the spin and is usually as large or larger. The real moments on plutonium, and their order, may be quite different, or they may vanish.", "Plutonium has no stable isotope, so this crystal is radioactive.", "Its gap is called direct or indirect in the zone of the magnetic cell, which is twice as large as the crystal's primitive cell and folds its bands. r²SCAN puts the filled 5f levels of plutonium too high and the empty ones too low, so the real gap may be much wider than r²SCAN's, as it was by 1.5 to 2 eV in our tests of three dioxides.", "With spin–orbit coupling a gap in r²SCAN+rVV10 is usually too narrow, so it needn't be nearer the real one than the gap without.", "r²SCAN+rVV10 can choose the wrong magnetic order, or give one to a crystal that really has none."], "values": {"formation_energy_eV_per_atom": -1.679, "energy_above_hull_meV_per_atom": 0, "cohesive_energy_eV_per_atom": 4.93, "band_gap_eV": 1.43, "gap_is_direct": true, "least_direct_gap_eV": 1.43, "density_g_per_cm3": 5.72, "volume_Å3_per_atom": 14.02, "magnetic_order": "antiferromagnetic", "kind_of_order_is_decided_in_this_method": true, "net_moment_μB_per_formula_unit": 0.0, "formation_energy_with_spin_orbit_eV_per_atom": -1.689, "band_gap_with_spin_orbit_eV": 1.24, "dimensions_of_bonding": 2, "is_polar": true, "nearest_neighbours_Å": {"N–O": 1.24, "Pu–O": 1.76}, "neighbours": {"Pu": "8 O (2 at 1.76 and 6 at 2.53 to 2.65 Å, the nearest two 179° apart) [distorted PuO₈ hexagonal bipyramid]", "N": "3 O (2 at 1.24 and 1 at 1.26 Å)", "O1": "1 N at 1.26 Å and 2 Pu at 2.53 Å", "O2": "1 N at 1.24 Å and 2 Pu at 2.60 and 2.65 Å", "O3": "1 Pu at 1.76 Å"}, "lowest_mixture_of_other_formulas": [{"formula": "N2O4", "space_group": "Im-3", "share_of_atoms": 0.429, "formation_energy_eV_per_atom": -0.233, "structure_is_from": "the Materials Project"}, {"formula": "PuO2", "space_group": "Fm-3m", "share_of_atoms": 0.429, "formation_energy_eV_per_atom": -3.627, "structure_is_from": "the Materials Project"}, {"formula": "O2", "space_group": "C2/m", "share_of_atoms": 0.143, "formation_energy_eV_per_atom": -0.068, "structure_is_from": "the Materials Project"}], "energy_above_that_mixture_meV_per_atom": -15}, "structure": {"cell": {"a": 4.985, "b": 8.842, "c": 4.453}, "sites": [["Pu", "2a", 0, 0, 0], ["N", "2b", 0, 0.5, 0.123], ["O", "2b", 0, 0.5, 0.4068], ["O", "4c", 0.279, 0, 0.4946], ["O", "4d", 0, 0.1988, 0.9979]], "relaxed_in": "r²SCAN+rVV10", "before_relaxation": {"source": "a calculated one from the Alexandria database", "space_group": "Imm2", "cell": {"a": 5.046, "b": 9.389, "c": 4.577}, "sites": [["Pu", "2a", 0, 0, 0], ["N", "2b", 0, 0.5, 0.1256], ["O", "2b", 0, 0.5, 0.4058], ["O", "4c", 0.2784, 0, 0.4996], ["O", "4d", 0, 0.1902, 0.9982]]}}, "notes_on_the_results": {"notes": ["The lowest orders that were compared lie within 1 meV per magnetic atom of each other, so in this method the crystal would order only below about 10 K, if at all, unless other pairs of spins couple more strongly.", "Through its 8 O, Pu shares edges with 2 Pu and 2 N, and corners with 2 Pu and 2 N. Through its 3 O, N shares edges with 2 Pu, and corners with 2 Pu.", "The strongest bonds, judged by their lengths, form layers, and the shortest contact between those is N–O at 2.72 Å."]}, "run_times": {"relaxation_and_ground_state": ["The learned potential PET-OMat, first guess at the structure, which DFT may not use (7 atoms): 8 s on 4 vCPUs (AMD EPYC).", "r²SCAN+rVV10 single point, 10 runs: from 13 s (7 atoms, 72 k-points, light settings) to 61 s (14 atoms, 48 k-points, spin-polarised, light settings) on 4 vCPUs (Intel Xeon), summing to 5.8 min.", "r²SCAN+rVV10 single point, 5 runs (spin-polarised): from 11 s (14 atoms, 36 k-points, light settings) to 34 s (14 atoms, 48 k-points, light settings) on 16 vCPUs (Intel Xeon), summing to 1.8 min.", "r²SCAN+rVV10 relaxation, 2 runs (7 atoms, spin-polarised): 1.8 min (96 k-points, 2 steps) and 7.9 min (75 k-points, 12 steps) on 4 vCPUs (Intel Xeon).", "r²SCAN+rVV10 relaxation, 3 runs (spin-polarised, 2 steps): from 36 s (7 atoms, 432 k-points) to 2.0 min (14 atoms, 240 k-points) on 16 vCPUs (Intel Xeon), summing to 3.8 min.", "r²SCAN+rVV10 single point with band energies, 3 runs (14 atoms, spin-polarised): from 38 s (50 k-points, bands at 10 k-points) to 2.0 min (240 k-points, bands at 103 k-points) on 16 vCPUs (Intel Xeon), summing to 4.1 min.", "r²SCAN+rVV10+SOC single point with band energies, 2 runs (14 atoms, 50 k-points): 2.0 min (bands at 10 k-points) and 5.0 min (with a search for the band edges over many further k-points) on 16 vCPUs (Intel Xeon).", "Together these used 5.5 vCPU-hours."]}}